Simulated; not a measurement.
{"formula": "RuSi", "space_group": "P2_13", "property": "quasiparticle band gap", "method": {"name": "G₀W₀ from HSE06, without phonons or spin–orbit coupling, but for the values that name the coupling", "program": "dft", "known_error": "In our tests on six compounds of Fe, Ni or Ru without moments, G₀W₀ from HSE06 was always wider than the measured gap, by 0.1 to 0.9 eV."}, "notes": ["For the gap with spin–orbit coupling, each band edge is moved as the coupling moves it in r²SCAN.", "The DFT code gives the quasiparticle levels, and our own scripts extrapolate them in plane waves and k-points and interpolate them onto a denser mesh of k-points.", "Coordinates of k are in the reciprocal axes of the conventional cell."], "values": {"band_gap_eV": 0.6, "gap_type": "indirect", "valence_top_at": "near k = (0.25, 0, 0)", "conduction_bottom_at": "near k = (0.33, 0.17, 0)", "least_direct_gap_eV": 0.74, "least_direct_gap_at": "near k = (0.33, 0.12, 0)", "numerical_error_eV": 0.07, "quasiparticle_weight_at_valence_top": 0.78, "quasiparticle_weight_at_conduction_bottom": 0.76, "gap_between_the_same_states_in_HSE06_eV": 0.75, "gap_between_the_same_states_with_bare_exchange_eV": 5.3, "band_gap_with_spin_orbit_eV": 0.52, "conduction_bottom_with_spin_orbit_at": "near k = (0.33, 0, 0.19)", "least_direct_gap_with_spin_orbit_eV": 0.66}, "measured": ["The measured band gap is 0.26 eV, at an unstated temperature, from transport properties, taken here to be of the form with space group P2_13 (Hohl et al., Journal of Alloys and Compounds, 1998).", "A measured gap includes the effects of vibrations and of spin–orbit coupling, which usually narrow it, and an optical one is lower again by the exciton's binding. Where the gap is indirect, a value that isn't said to be direct or indirect may be the lowest direct gap.", "Measured: band gap 0.31 eV (activated resistivity)."], "structure": {"cell": {"a": 4.705}, "sites": [["Ru", "4a", 0.1205, 0.1205, 0.1205], ["Si", "4a", 0.4123, 0.4123, 0.4123]], "relaxed_in": "r²SCAN", "starting_structure": "a calculated one from the Materials Project"}, "ground_state": {"method": "r²SCAN", "program": "dft", "energy_above_hull_meV_per_atom": 0, "band_gap_eV": 0.3, "magnetic_order": "none"}, "notes_on_the_results": {"notes": ["At their nearest, the two edges' k-points lie 0.25 Å⁻¹ apart.", "On 128 k-points, with the screening and the empty bands cut off at 100 eV, G₀W₀'s gap is an unconverged 0.75 eV. Extrapolating the mesh, from 64 and 128 points, changes that by 0.00 eV. Extrapolating the basis, by runs with harder PAW files and cutoffs of up to 400 eV on a coarser mesh, and by a remainder that is fitted to higher cutoffs in small cells, changes it by −0.15 eV. An edge lies between the mesh's points, where the correction is interpolated. The numerical error is about ±0.07 eV, mostly from the basis."]}, "run_times": {"this_property": ["G₀W₀@HSE06 quasiparticle energies with their ground state, 2 runs (8 atoms, 276 bands, 100 eV screening cutoff): 32 s (4 k-points) and 4.6 min (4×4×4 k-mesh) on 4 vCPUs (AMD EPYC).", "G₀W₀@HSE06 quasiparticle energies with their ground state, 4 runs (8 atoms): from 43 s (4 k-points, 541 bands, 165 eV screening cutoff) to 5.4 min (4 k-points, 1,932 bands, 400 eV screening cutoff) on 16 vCPUs (AMD EPYC), summing to 13 min.", "r²SCAN+SOC single point with band energies (8 atoms, 128 k-points, with a search for the band edges): 30 s on 16 vCPUs (AMD EPYC).", "r²SCAN single point with band energies (8 atoms, 250 k-points, bands at 4 k-points): 5 s on 4 vCPUs (AMD EPYC).", "Together these used 4.0 vCPU-hours."]}}